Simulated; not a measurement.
{"formula": "TiCoZn", "space_group": "Cmcm", "property": "magnetocrystalline anisotropy and orbital moments", "method": {"name": "r²SCAN with spin–orbit coupling, in the projected form, by second variation, summed by tetrahedra", "program": "dft", "known_error": "On 20 ferromagnetic metals in our tests, given their measured structures and orders, it had the measured easy direction for 16 and the anisotropy constant within a factor of two for 10, but another order can reverse its sign. r²SCAN has no unique form for spins that can tilt. On 60 random magnets with small cells, in the DFT code but with smearing, older PAW data and coarser k-meshes, the spin–orbit part in its multicollinear form, which we trust less, differed from the projected form's by a median of 21%, and had the other sign for 6. In the projected form, second variation came within 10% of self-consistent runs for 56 of the 58 of those that had both."}, "notes": ["The anisotropy is for 0 K, and includes the dipolar energy. We haven't tested the orbital moments against measurements.", "The remaining notes are on the crystal's structure and ground state.", "r²SCAN puts the magnetic metals Cr, Fe and Co too low in energy beside many of their compounds, so one that has been made can seem unstable, most of all where that element is among its competing phases."], "caution": "The crystal's structure or ground state is in some doubt; see the notes after the results.", "values": {"anisotropy_constant_MJ_per_m3": 0.15, "anisotropy_energy_meV_per_magnetic_atom": 0.038, "easy_axis": "a", "hard_axis": "c", "direction_is_clear_of_the_k_point_error": true, "orbital_moments_μB": {"spins along a": {"Ti": 0.009, "Co": 0.034}, "spins along b": {"Ti": -0.001, "Co": 0.036}}}, "structure": {"cell": {"a": 3.975, "b": 8.181, "c": 4.91}, "sites": [["Ti", "4c", 0, 0.2954, 0.25], ["Co", "4c", 0, 0.6063, 0.25], ["Zn", "4a", 0, 0, 0]], "relaxed_in": "r²SCAN", "starting_structure": "a calculated one from the Alexandria database"}, "ground_state": {"method": "r²SCAN", "program": "dft", "energy_above_hull_meV_per_atom": 78, "magnetic_order": "antiferromagnetic", "kind_of_order_is_decided_in_this_method": false}, "notes_on_the_results": {"notes": ["In the calculated order, spins are parallel out to 3.01 Å, and opposed in all of the Co–Co pairs at 3.94 Å and in none at 3.97 Å. The real crystal's pattern can be another.", "Spin–orbit coupling is added to the collinear state by second variation. In r²SCAN the spin moments within atomic spheres are Co ±0.78 μB.", "The easiest direction is a. Spins along b cost 0.0380 meV per magnetic atom more, and along c, the hardest, 0.0489. The barrier between the first two is K = 0.152 MJ/m³, to within about 0.006 from the k-points and how they are summed.", "In meV per magnetic atom, the energy along b less that along a is made of +0.0338 from spin–orbit coupling in second variation with smearing, +0.0028 from removing the smearing and +0.0013 from the dipolar fields between the atoms (without a sample's shape). Half the change in each element's spin–orbit energy is Ti +0.0071, Co +0.0241, Zn +0.0023. That splits what two elements cause together equally between them, and would add up to the first part if second order were exact.", "Orbital moments are means over a site's atoms, projected on orthogonalised (Löwdin) atomic orbitals, in second variation, and positive where parallel to the atom's spin.", "The dipolar part is summed over the spin density of the run without spin–orbit coupling. It leaves out each atom's field on itself, taking an atom to be all the points that lie nearest to it. With touching spheres as the atoms, it would be +0.0017 meV per magnetic atom, in place of +0.0013.", "In its projected form, r²SCAN sees the spin density only along the direction that is being tested, so a tilt of the spins away from that direction has no exchange field.", "The finest k-mesh has 2,048 points. The directions' energies are summed on it by tetrahedra, which have no smearing but converge more slowly with the k-mesh. The density, the spin and orbital moments and the elements' shares have a Gaussian smearing of 0.1 eV. The PAW data and the cutoff, of 561 eV, are the defaults of the DFT code.", "The remaining notes are on the crystal's structure and ground state.", "The magnetic order is undecided, since the lowest states are too close to rank with confidence. DFT often gives a metal weak moments that the real one lacks, so this one's may not be real."]}, "run_times": {"this_property": ["r²SCAN single point (12 atoms, 256 k-points, spin-polarised): 30 s on 8 vCPUs (Intel Xeon).", "NumPy and SciPy, dipolar sum over the spin density: 4 s on 8 vCPUs (Intel Xeon).", "r²SCAN single point with force-theorem magnetic anisotropy, continued from the converged state (12 atoms, 256 k-points, 2,048-point k-mesh for the non-self-consistent bands, spin-polarised): 5.5 min on 8 vCPUs (Intel Xeon).", "Together these used 49 vCPU-minutes."]}}